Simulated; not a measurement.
{"molecule": "InMe2(iBu)", "what": "The cross section and rate for the ionisation of isobutyldimethylindium by electrons, with its polarisability, in the gas", "formula": "C6H15In", "ligands": {"Me": "methyl", "iBu": "isobutyl"}, "about": "Each species is calculated as one molecule in vacuum, in its lowest form found. Molecules are chosen to fill series, and some have never been made.", "series": ["The ions of MMe2(iBu), in the gas", "The ions of InMe2X, in the gas"], "method": {"structure": "The lowest form found of the neutral, a singlet, from starts that the learned potential OrbMol-v2 proposed. It was relaxed in ωB97X-D3(BJ), in PySCF.", "cross_section": "The binary-encounter-Bethe (BEB) model of Kim and Rudd (Phys. Rev. A 50, 3954), a formula with no fitted constant, on the binding and kinetic energies of Hartree–Fock orbitals from PySCF 2.15.1. Those are in def2-TZVP. The level with the largest share (100%) of the orbital that ωB97X-D3(BJ)'s ion lacks is moved to ωB97M-V's vertical ionisation energy, as is any that lies above that, and the others keep Hartree–Fock's energies, which are often too deep. The rates depend strongly on those levels, so they're rougher than the peak. It's the total over all the ions that a collision gives, but leaves out excitation followed by autoionisation. Orbitals of like energies are listed together. Atoms beyond Ne have that basis uncontracted, and SBKJC core potentials, after Huo and Kim (Chem. Phys. Lett. 319, 576). Ionisation from those cores is left out.", "on_G₀W₀'s_levels": "The same sum, on ωB97X-D3(BJ)'s orbitals in that basis, with their binding energies from PySCF's G₀W₀ (density-fitted, by analytic continuation), and with no level moved. Each estimates a band of the photoelectron spectrum, without spin–orbit coupling, though beyond about 20 eV a real band often breaks up into satellites. Levels that DFT puts deeper than 40 eV only keep DFT's energies, and are marked so. A level's make-up is Löwdin's, in the free atoms' orbitals.", "dipole_and_polarisability": "ωB97M-V without its VV10 term, in PySCF, with all electrons in x2c-TZVPPall and diffuse functions. The polarisability is the electronic part alone, from the dipole in small static fields."}, "checks_against_measurements": ["On 13 measured peak cross sections of main-group molecules (etchants, CO2 and halides of Si, Ga, Ge and Sn), BEB on Hartree–Fock's levels is off by a mean of 1.54 Å² (20.6%), and it misses the limits that were set beforehand (20% in values, 50% in their differences, and 85% of those with the right sign). Its mean signed error is -9.8%, and its largest is 3.71 Å². Its differences between related molecules are 38% off, and 10 of the 11 that are clearly not zero have the right sign. On those 13, BEB on G₀W₀'s levels is off by 22.7%, and misses the limits too. On 7 more (alcohols, oxides of nitrogen and C2H2), which are too few to judge, the two are off by 12.5% and 20.6%, or 16.1% and 19.5% with a rough value for SiMe4.", "The rates, and the cross sections away from the peak, aren't checked.", "On 240 measured photoelectron bands up to 20 eV, of 50 small closed-shell molecules with no metal (matched in order), G₀W₀ is off by a mean of 0.24 eV (1.6%) and at most 1.0 eV, which passes the limit of 3% that was set beforehand. On 58 measured first bands of closed shells, many with heavy atoms, G₀W₀ is off by a mean of 0.15 eV (1.3%) and at most 0.5 eV, which passes the limit of 3% that was set beforehand. Radicals' aren't checked.", "On 16 measured polarisabilities (of hydrides, halides, three metallocenes and OsO4), ωB97M-V is off by a mean of 0.31 Å³ (3.6%), which passes the limit of 6% that was set beforehand, as do its trends. It had no case like this one, so this counts as unchecked."], "vertical_ionisation_energy_eV": {"ωB97M-V": 8.59, "PBE0-D3(BJ)": 8.34, "r²SCAN-D4": 8.18, "B2GP-PLYP-D3(BJ)": 8.5, "CCSD(T)": 8.64}, "Hartree–Fock_orbitals_[binding_eV,kinetic_eV,electrons]": [[9.3, 32.7, 2, "moved to the ionisation energy"], [9.6, 31.8, 2], [12.5, 33.9, 4], [12.9, 28.5, 2], [13.6, 27.0, 4], [14.3, 25.9, 6], [14.6, 25.4, 4], [15.9, 25.9, 4], [17.0, 24.2, 2], [20.4, 33.7, 2], [24.3, 40.8, 6], [25.2, 34.9, 2], [27.2, 116.2, 10], [29.2, 36.1, 2], [96.5, 89.6, 6], [143.8, 59.7, 2], [304.9, 435.9, 12]], "BEB_cross_section_Å²": {"10 eV": 0.319, "12 eV": 0.993, "15 eV": 2.78, "20 eV": 7.48, "30 eV": 14.1, "50 eV": 19.8, "70 eV": 21.0, "100 eV": 20.5, "200 eV": 16.3, "500 eV": 9.66, "1000 eV": 5.89}, "its_peak": {"eV": 74, "Å²": 21.0}, "BEB_rate_coefficient_for_Maxwellian_electrons_m³_per_s": {"kT = 2 eV": {"value": 5.7e-16, "with_the_methods'_highest_and_lowest_ionisation_energies": [5.6e-16, 6.7e-16]}, "kT = 3 eV": {"value": 4.3e-15, "with_the_methods'_highest_and_lowest_ionisation_energies": [4.3e-15, 4.7e-15]}, "kT = 5 eV": {"value": 2.7e-14, "with_the_methods'_highest_and_lowest_ionisation_energies": [2.7e-14, 2.9e-14]}, "kT = 10 eV": {"value": 1.4e-13, "with_the_methods'_highest_and_lowest_ionisation_energies": [1.4e-13, 1.5e-13]}}, "on_G₀W₀'s_levels": {"G₀W₀_levels_[binding_eV,kinetic_eV,electrons,make-up]": [[8.8, 34.0, 2, "71% C 2p"], [9.1, 33.1, 2, "76% C 2p"], [11.6, 34.8, 4, "74% C 2p, 22% H 1s"], [12.1, 29.9, 2, "56% C 2p, 39% H 1s"], [12.7, 25.9, 2, "58% C 2p, 28% In 5s"], [12.9, 29.0, 2, "57% C 2p, 42% H 1s"], [13.5, 26.4, 8, "58% C 2p, 37% H 1s"], [13.8, 25.6, 2, "59% C 2p, 37% H 1s"], [14.8, 26.5, 4, "68% C 2p, 28% H 1s"], [15.7, 24.9, 2, "69% C 2p, 25% H 1s"], [18.3, 34.5, 2, "34% C 2p, 32% H 1s"], [21.2, 46.6, 4, "42% C 2s, 32% H 1s"], [21.5, 42.1, 2, "44% C 2s, 32% H 1s"], [22.2, 36.0, 2, "48% C 2s, 34% H 1s"], [23.7, 110.6, 8, "90% In 4d"], [23.7, 120.4, 2, "99% In 4d"], [25.2, 36.2, 2, "63% C 2s, 21% H 1s"], [84.4, 89.9, 6, "100% In 4p", "DFT's"], [127.5, 60.5, 2, "98% In 4s", "DFT's"], [279.1, 435.5, 12, "99% C 1s", "DFT's"]], "BEB_cross_section_Å²": {"10 eV": 0.354, "12 eV": 1.1, "15 eV": 3.63, "20 eV": 8.95, "30 eV": 16.4, "50 eV": 22.4, "70 eV": 23.5, "100 eV": 22.7, "200 eV": 18.0, "500 eV": 10.6, "1000 eV": 6.45}, "its_peak": {"eV": 72, "Å²": 23.5}, "BEB_rate_coefficient_for_Maxwellian_electrons_m³_per_s": {"kT = 2 eV": 6.8e-16, "kT = 3 eV": 5.2e-15, "kT = 5 eV": 3.3e-14, "kT = 10 eV": 1.7e-13}, "agreement": "Its first level, at 8.78 eV, is 2% above ωB97M-V's vertical ionisation energy without its spin–orbit shift. Its peak is 12% above that on Hartree–Fock's levels, and its rate at kT = 3 eV is 20% above theirs."}, "in_ωB97M-V": {"dipole_moment_D": 0.42, "mean_polarisability_Å³": 17.0}, "atoms_in_ωB97X-D3(BJ)_Å": "In 0.000 0.000 0.000; C 1.150 1.293 -1.287; H 0.645 2.269 -1.380; H 2.149 1.484 -0.864; H 1.269 0.876 -2.299; C 0.040 0.408 2.116; H 0.795 -0.238 2.596; H 0.320 1.453 2.317; H -0.926 0.199 2.600; C -1.323 -3.075 1.155; C -2.054 -2.395 -0.005; C -3.165 -1.476 0.512; C -1.081 -1.633 -0.914; H -2.013 -3.670 1.775; H -0.534 -3.750 0.787; H -0.847 -2.327 1.813; H -2.539 -3.192 -0.601; H -2.747 -0.674 1.146; H -3.899 -2.028 1.122; H -3.708 -0.999 -0.321; H -0.324 -2.322 -1.331; H -1.613 -1.219 -1.789", "run_times": ["ωB97X-D3(BJ) relaxations of a neutral species, with its vibrations, and its single points in four functionals and with spin–orbit coupling, and its ions at that structure, its Hartree–Fock orbitals and its dipole in small fields, in PySCF (22 atoms): 960 s on 8 vCPUs (AMD EPYC).", "ωB97X-D3(BJ) single points of a neutral and its cation, with the neutral's Hartree–Fock orbitals and G0W0 levels, in PySCF (22 atoms): 137 s on 8 vCPUs (AMD EPYC)."]}